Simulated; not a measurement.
{"formula": "RhAs2", "space_group": "P2_1/c", "property": "point defect", "of": {"defect": "Se on As's site", "site": ["As", "4e", 0.3434, 0.6274, 0.1311]}, "method": {"name": "r²SCAN supercell at one k-point, searched from several starting structures in PBEsol, corrected for its size, and set against HSE06's band edges", "program": "VASP 6.6.1, with our DFT code for the band edges and the permittivity, and pydefect 0.10.1 for the correction", "known_error": "Twenty donors' levels were 0.15 eV from measured ones on average, but the seven deeper than 0.1 eV were 0.4 off and the worst 1.4; formation energies were 0.5 eV off for Schottky and Frenkel pairs, nearly all in halides, and a like calculation of neutral oxygen vacancies was 0.8 eV off."}, "notes": ["Only the nearest neighbours are listed, so longer bonds may be left out."], "caution": "Some of these results are doubtful; see the notes after them.", "structure": {"cell": {"a": 6.092, "b": 6.106, "c": 6.178, "beta": 114.17}, "sites": [["Rh", "4e", 0.2278, 0.0009, 0.2114], ["As", "4e", 0.1614, 0.1291, 0.8182], ["As", "4e", 0.3434, 0.6274, 0.1311]], "relaxed_in": "r²SCAN", "starting_structure": "a calculated one from the Materials Project"}, "values": {"host_band_gap_eV": 0.72, "stable_charges": [1, 0], "further_charges_may_be_stable": true, "transition_levels": [{"charges": "+1/0", "above_valence_band_eV": 0.71, "below_conduction_band_eV": 0.01, "kind": "shallow donor"}], "formation_energy_with_fermi_level_at_valence_band_top_eV": {"+1": 0.04, "0": 0.75}, "formation_energy_with_fermi_level_in_mid_gap_eV": 0.41, "growth_for_these_energies": {"favours_the_defect": "most", "chemical_potentials_from_elements_at_0_K_eV": {"Se": -0.59, "As": -0.27}, "in_equilibrium_with": ["solid RhAsSe from Alexandria"]}}, "ground_state": {"method": "r²SCAN", "program": "our DFT code", "energy_above_hull_meV_per_atom": 0, "magnetic_order": "none"}, "notes_on_the_results": {"notes": ["Charges from +1 to −1 were calculated, in a supercell of 72 atoms whose images lie 11.3 Å apart. There, at one mean-value k-point, away from Γ, VASP relaxed nine defect structures with PBEsol, and then, with r²SCAN, the best at each charge that the defect held. A relaxation stops, often at its first step in the second functional, once it is predicted to gain under 4 meV more in the first or 8 meV in the second, and that gain is counted. One that runs out of steps may have up to 50 meV left. The size correction (after Kumagai and Oba) uses a static permittivity of 28 to 30 by axis, from our DFT code's perturbation theory with r²SCAN. That functional gives this crystal a direct gap of only 0.54 eV, so the permittivity is a rough one, from a coarse k-mesh that avoids the points of high symmetry. Of two sites it is on the one that is lowest at a charge of +1, by 0.09 eV in PBEsol. Its other charges were started only there, and on another site its levels may differ.", "Aligned by the mean electrostatic potential, HSE06's valence-band top lies 0.19 eV below r²SCAN's, and its conduction-band bottom 0.11 eV above r²SCAN's, whose gap is 0.43 eV with the supercell's settings. Unless it is said below, a deep level stays put while those edges move, so its depth changes by that edge's shift.", "The level (+1/0) is shallow: no deeper state of its electron was found by a search that began in PBEsol, and a hydrogen-like model with a calculated band mass of 0.85 free-electron masses binds it by roughly 0.014 eV.", "At a charge of +1, it has 3 Rh at 2.51 Å and 1 As at 2.51 Å, where As had 1 As at 2.46 Å and 3 Rh at 2.51 Å.", "This method can miss carriers that trap themselves on low-spin Co in its oxides, so it may miss one on Rh here, and a shallow level may in truth be deep. At a charge of −1 the extra electrons spread widely from each of the search's usual starting structures that settled in PBEsol, whose conduction band lies too low. So four distorted starting structures were relaxed again at a k-point where that band lies 0.11 eV higher. None gave a settled structure with those electrons localised in the gap. A DX centre isn't ruled out.", "The remaining notes are on the crystal's structure and ground state.", "An estimate puts this formula's other structure higher. It rests on a stored DFT result in ABINIT's r²SCAN, shifted by a fit to the scale of our DFT code's r²SCAN. Only the shift depends on a structure that a learned potential relaxed.", "In r²SCAN, a gap as narrow as this crystal's is often half the real one, or less."]}, "run_times": {"this_property": ["Our DFT code, r²SCAN single point (12 atoms, 48 k-points): 6 s on 4 vCPUs (AMD EPYC).", "Our DFT code, HSE06 single point with band energies (12 atoms, 72 k-points, bands at 7 k-points): 2.9 min on 16 vCPUs (AMD EPYC).", "Our DFT code, r²SCAN single point with band energies (12 atoms, 96 k-points, bands at 4 k-points): 9 s on 4 vCPUs (AMD EPYC).", "Our DFT code, r²SCAN DFPT permittivity and Born charges with their ground state (12 atoms, 40 k-points): 3.3 min on 16 vCPUs (AMD EPYC).", "Our DFT code, r²SCAN DFPT Γ-point phonons with their ground state (12 atoms, 40 k-points): 11 min on 16 vCPUs (AMD EPYC).", "pydefect, finite-size charge corrections, 8 runs: 3 s each on 4 vCPUs (AMD EPYC), summing to 24 s.", "Its runs, timed or not, include those on the perfect crystal, and any on an element, but not those behind its hull of competing phases."]}}